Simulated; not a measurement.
{"formula": "MgPd8Al2", "space_group": "Immm", "property": "orbital make-up of the electronic states", "method": {"name": "r²SCAN, with Löwdin's projections of the states", "program": "our DFT code", "known_error": "In our tests on 61 crystals, our DFT code and VASP agreed within 0.05 eV on a centre and 1 point on a share nine times in ten, but another choice of orbitals often changes a share by 10 to 60% of itself, and typically moves a centre by 0.1 eV, or by 0.3 for an early metal's d and 0.7 for a metal's p."}, "notes": ["Our DFT code projects the states on free atoms' orbitals, made orthogonal by Löwdin's method, and our own script averages over energy, so counts and shares are approximate.", "A shell's centre is the mean energy of the middle 80% of its filled states, over all its element's atoms, and its marks are the means around their 10% and 90% points. Its count includes its share of the bonds, so a formally empty shell has one too.", "Energies are from the Fermi level, and states are counted down to −12 eV, or −17 for Al 3p. A shell may have gaps between its marks, so its centre is a mean and needn't be a level. Weight in a distant band can pull a mark far out, and the centre too.", "Densities of states are of both spins, and are converged to about 5%, except beside narrow peaks and in dips. Those at the Fermi level are averaged over about 0.1 eV, so beside a steep edge they take in its tail.", "The rest of the states lies in shells that aren't named, such as most elements' outer s, or in no orbital, as between the atoms. Most metals' empty p shells aren't projected on, so their neighbours' counts and shares take in part of that weight."], "values": {"filled_shells": {"Pd 4d": {"electrons_per_atom": 9.4, "centre_eV": -2.7, "lower_mark_eV": -4.6, "upper_mark_eV": -0.9}, "Al 3p": {"electrons_per_atom": 2.0, "centre_eV": -3.64, "lower_mark_eV": -5.5, "upper_mark_eV": -0.7}}, "states_at_the_fermi_level_per_eV_per_atom": 0.3, "mean_states_per_eV_per_atom_in_ranges_from_the_fermi_level": {"−1.5 to 0 eV": 1.15, "−0.3 to 0 eV": 0.52, "0 to 0.3 eV": 0.28, "0 to 1.5 eV": 0.27}, "shares_at_the_fermi_level_percent": {"Pd 4d": 58, "Al 3p": 18, "the rest": 24}, "states_at_the_fermi_level_per_eV_per_atom_of_its_element": {"Pd 4d": 0.24, "Al 3p": 0.3}}, "structure": {"cell": {"a": 4.051, "b": 6.923, "c": 11.82}, "sites": [["Mg", "2a", 0, 0, 0], ["Pd", "4h", 0, 0.1919, 0.5], ["Pd", "4j", 0.5, 0, 0.1464], ["Pd", "8l", 0, 0.2826, 0.1618], ["Al", "4i", 0, 0, 0.3052]], "relaxed_in": "r²SCAN", "starting_structure": "a calculated one from the Alexandria database"}, "ground_state": {"method": "r²SCAN", "program": "our DFT code", "energy_above_hull_meV_per_atom": 38, "magnetic_order": "none"}, "notes_on_the_results": {"notes": ["Within 1.5 eV of the Fermi level the density of states, per eV and atom and averaged over about 0.1 eV, is highest (1.89) at the lower end of that range. Within 1.5 eV of the Fermi level it is lowest (0.24) at +1.15 eV."]}, "run_times": {"this_property": ["Our DFT code, r²SCAN single point with density of states (11 atoms, 9×9×9 k-mesh, 17×17×17 k-mesh for the density of states): 54 s on 16 vCPUs (AMD EPYC)."]}}